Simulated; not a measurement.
{"formula": "NbVAu", "space_group": "Fmm2", "property": "Mössbauer parameters", "of": {"nucleus": "197Au"}, "method": {"name": "r²SCAN", "program": "dft", "known_error": "Those of linear gold(I) were 11 to 38% too small, and those of square-planar gold(III) up to 1.9 mm/s off, most of all where the measured one is near zero. These runs use the DFT code's usual PAW data, as the ground state did."}, "notes": ["The hyperfine field rests on the calculated magnetic order, leaves out its orbital and dipolar parts, which can be as large, and isn't given as a value. It has hardly been tested at this nucleus, and may be several times off.", "Spin–orbit coupling is left out, which can move the gradients at and beside Au. In our tests it moved some heavy elements' by next to nothing, and Bi's in Bi₂Se₃ by over half.", "The gradients are those of the magnetic state, whose order, uneven filling of the orbitals or slight distortion can give a site a gradient or an asymmetry that the structure's symmetry forbids.", "Where the asymmetry is near 1, the signs and Vzz's axis say little.", "The line was fitted to shifts from −1.47 to +2.45 mm/s, so one outside that range may be further off."], "caution": "The crystal's structure or ground state is in some doubt; see the notes after the results.", "values": {"sites": {"Au": {"isomer_shift_mm_per_s": null, "quadrupole_splitting_mm_per_s": -1.75, "Vzz_1e21_V_per_m2": -14.8, "asymmetry": 0.85, "Vzz_axis": "along c", "contact_hyperfine_field_T": null}}}, "structure": {"cell": {"a": 3.535, "b": 4.196, "c": 13.213}, "sites": [["Nb", "4a", 0, 0, 0], ["V", "4a", 0, 0, 0.3377], ["Au", "4a", 0, 0, 0.6763]], "relaxed_in": "r²SCAN", "starting_structure": "a calculated one from the Alexandria database"}, "ground_state": {"method": "r²SCAN", "program": "dft", "energy_above_hull_meV_per_atom": 90, "magnetic_order": "antiferromagnetic"}, "notes_on_the_results": {"notes": ["The parameters are for atoms at rest. Velocities are for the γ ray of 77.3 keV. The splitting has the sign of eQVzz, for the ground level's tabulated quadrupole moment Q of +547 mb (Stone, IAEA, INDC(NDS)-0833, 2021).", "At Au the isomer shift comes out as +3.12 mm/s.", "At Au the calculation gives a contact hyperfine field of size 5.7 T.", "By Löwdin's projections in the DFT code, Au's d orbitals hold 9.59 electrons, and dxy + dx²−y² − (dxz + dyz)/2 − dz² is +0.03, with z along the axis of Vzz. These counts move charge from anions to cations, so they compare only between sites with like neighbours, and to about 0.03 electron. A positive imbalance makes Vzz more positive, but uneven p orbitals, which aren't counted, often outweigh it.", "The isomer shift is against a source in Pt, from the density at the nucleus by a straight line that is fitted to the measured shifts of 12 sites. It misses those by nearly a fifth of their range, so the shift isn't given as a value.", "The remaining notes are on the crystal's structure and ground state.", "Only some starts reach its moments, and DFT often gives such a metal moments that the real one lacks, so this one's may not be real."]}, "run_times": {"this_property": ["r²SCAN single point with electric field gradients (6 atoms, 4,224 k-points, spin-polarised): 2.4 min on 16 vCPUs (Intel Xeon).", "r²SCAN single point with electric field gradients on a coarser k-mesh as a check (6 atoms, 1,944 k-points, spin-polarised): 3.1 min on 4 vCPUs (Intel Xeon).", "r²SCAN single point (6 atoms, 2,304 k-points, spin-polarised): 66 s on 16 vCPUs (AMD EPYC).", "Together these used 69 vCPU-minutes."]}}